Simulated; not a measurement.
{"formula": "Sc3Te4", "space_group": "R3m", "property": "electric field gradients and quadrupole couplings", "method": {"name": "r²SCAN+rVV10", "program": "dft", "known_error": "In our tests on 74 crystals, 83 quadrupole couplings of various elements lay typically 10% from the measured ones, and within 25% four times in five, though small ones can be far off."}, "notes": ["The gradients are for atoms at rest. Vzz is the tensor's principal value of largest size. A coupling is the size of eQVzz/h, for the isotope's tabulated quadrupole moment Q (Stone, IAEA, INDC(NDS)-0833, 2021). A site's number counts its element's sites in the structure's order.", "Spin–orbit coupling is left out, which can move the gradients at and beside Te. In our tests it moved some heavy elements' by next to nothing, and Bi's in Bi₂Se₃ by over half."], "caution": "Some of these results are doubtful; see the notes after them.", "values": {"sites": {"Sc1": {"Vzz_1e21_V_per_m2": 0.12, "asymmetry": 0.0, "Vzz_axis": "along c", "isotope": "45Sc", "quadrupole_coupling_size_MHz": 0.625, "highest_NQR_line_MHz": 0.134}, "Sc2": {"Vzz_1e21_V_per_m2": -1.16, "asymmetry": 0.0, "Vzz_axis": "along c", "isotope": "45Sc", "quadrupole_coupling_size_MHz": 6.18, "highest_NQR_line_MHz": 1.32}, "Sc3": {"Vzz_1e21_V_per_m2": 0.66, "asymmetry": 0.0, "Vzz_axis": "along c", "isotope": "45Sc", "quadrupole_coupling_size_MHz": 3.49, "highest_NQR_line_MHz": 0.747}, "Te1": {"Vzz_1e21_V_per_m2": 1.2, "asymmetry": 0.0}, "Te2": {"Vzz_1e21_V_per_m2": -1.11, "asymmetry": 0.0}, "Te3": {"Vzz_1e21_V_per_m2": 5.34, "asymmetry": 0.0}, "Te4": {"Vzz_1e21_V_per_m2": null}}}, "structure": {"cell": {"a": 4.122, "c": 41.001}, "sites": [["Sc", "3a", 0, 0, 0], ["Sc", "3a", 0, 0, 0.0886], ["Sc", "3a", 0, 0, 0.5099], ["Te", "3a", 0, 0, 0.2142], ["Te", "3a", 0, 0, 0.3799], ["Te", "3a", 0, 0, 0.63], ["Te", "3a", 0, 0, 0.7976]], "relaxed_in": "r²SCAN+rVV10", "starting_structure": "a calculated one from the Materials Project"}, "ground_state": {"method": "r²SCAN+rVV10", "program": "dft", "energy_above_hull_meV_per_atom": 84, "magnetic_order": "none"}, "notes_on_the_results": {"notes": ["In 10²¹ V/m², Vzz comes out as +0.07 (asymmetry 0.00) at Te4. That isn't given as a value, since it changes much with the k-points.", "At Te1, Te2 and Te3, a coarser mesh of k-points may change the gradient by up to a quarter, or by 0.04 × 10²¹ V/m² where it is small.", "The remaining notes are on the crystal's structure and ground state.", "The crystal lies 84 meV per atom above another structure of this formula, one built by analogy with a form of Y₃Te₄, in space group Pbam."]}, "run_times": {"this_property": ["r²SCAN+rVV10 single point with electric field gradients, 2 runs (7 atoms): 17 s (1,024 k-points) and 22 s (2,000 k-points) on 16 vCPUs (AMD EPYC)."]}}